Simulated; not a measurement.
{"formula": "K4Pa3NpN8", "space_group": "R-3m", "property": "electric field gradients and quadrupole couplings", "method": {"name": "r²SCAN", "program": "dft", "known_error": "In our tests on 74 crystals, none a known magnet or with a U, 83 quadrupole couplings lay typically 10% from the measured ones, but small ones can be far off, and in four salts with nearly degenerate d orbitals Fe's Mössbauer splittings were mostly 1.6 to 3 times too large."}, "notes": ["The gradients are for atoms at rest. Vzz is the tensor's principal value of largest size. A coupling is the size of eQVzz/h, for the isotope's tabulated quadrupole moment Q (Stone, IAEA, INDC(NDS)-0833, 2021). A site's number counts its element's sites in the structure's order.", "Spin–orbit coupling is left out, which can move the gradients at and beside Pa and Np. In our tests it moved some heavy elements' by next to nothing, and Bi's in Bi₂Se₃ by over half.", "The remaining notes are on the crystal's structure and ground state.", "Few compounds of Pa have been made, so a missing competing phase is likelier than usual.", "A partly filled 5f shell has several states in r²SCAN, and a calculation can end in one that is up to 0.1 eV per atom above the lowest, with another gap and another ranking of the magnetic orders.", "The ground state's moments on neptunium are the spins alone, without the orbital moments that spin–orbit coupling brings. The real moments on neptunium, and their order, may be quite different, or they may vanish.", "r²SCAN puts the filled 5f levels of neptunium too high and the empty ones too low, so the real gap may be much wider than r²SCAN's.", "With spin–orbit coupling a gap in r²SCAN is usually too narrow, so it needn't be nearer the real one than the gap without.", "r²SCAN can choose the wrong magnetic order, or give one to a crystal that really has none."], "caution": "The crystal's structure or ground state is in some doubt; see the notes after the results.", "values": {"sites": {"K1": {"Vzz_1e21_V_per_m2": -4.19, "asymmetry": 0.15, "isotope": "39K", "quadrupole_coupling_size_MHz": 6.11, "highest_NQR_line_MHz": 3.07}, "K2": {"Vzz_1e21_V_per_m2": -4.51, "asymmetry": 0.07, "isotope": "39K", "quadrupole_coupling_size_MHz": 6.57, "highest_NQR_line_MHz": 3.29}, "Pa": {"Vzz_1e21_V_per_m2": null}, "Np": {"Vzz_1e21_V_per_m2": null}, "N1": {"Vzz_1e21_V_per_m2": 2.12, "asymmetry": 0.07, "Vzz_axis": "at 59° to its shortest bond (to Pa)", "isotope": "14N", "quadrupole_coupling_size_MHz": 1.05, "highest_NQR_line_MHz": 0.804}, "N2": {"Vzz_1e21_V_per_m2": 1.76, "asymmetry": 0.62, "isotope": "14N", "quadrupole_coupling_size_MHz": 0.871, "highest_NQR_line_MHz": 0.789}}}, "structure": {"cell": {"a": 7.167, "c": 19.125}, "sites": [["K", "3a", 0, 0, 0], ["K", "9e", 0.5, 0, 0], ["Pa", "9d", 0.5, 0, 0.5], ["Np", "3b", 0, 0, 0.5], ["N", "6c", 0, 0, 0.2205], ["N", "18h", 0.1653, 0.8347, 0.5535]], "relaxed_in": "r²SCAN", "starting_structure": "a calculated one from the Alexandria database"}, "ground_state": {"method": "r²SCAN", "program": "dft", "energy_above_hull_meV_per_atom": 21, "magnetic_order": "ferromagnetic", "kind_of_order_is_decided_in_this_method": false}, "notes_on_the_results": {"notes": ["In 10²¹ V/m², Vzz comes out as +89.6 (asymmetry 0.10) at Pa and +75.3 (asymmetry 0.13) at Np. That isn't given as a value, since the f shell may be partly filled, and this calculation can't be relied on for which of its orbitals are filled.", "By Löwdin's projections, N1's p orbital along the axis of Vzz holds 1.35 electrons, and the two across it 1.37 each on average; N2's p orbital along the axis of Vzz holds 1.36 electrons, and the two across it 1.37 each on average. These counts move charge from anions to cations, so they compare only between sites with like neighbours, and to about 0.03 electron. In our tests an imbalance of under 0.2 electron followed the gradient poorly.", "The gradients are those of the magnetic state, whose order, uneven filling of the orbitals or slight distortion can give a site a gradient or an asymmetry that the structure's symmetry forbids. Where it makes a site's atoms differ, the largest is given. Vzz runs from +1.69 to +1.76 at N2. An NQR line leaves out the hyperfine field of that order, which would split it.", "The remaining notes are on the crystal's structure and ground state.", "The magnetic order is undecided, since an order that lay near or below parallel spins in rougher runs has no final run on this structure.", "A distortion to a lower symmetry strains the crystal by up to 0.9% and shifts atoms by up to 0.08 Å, which is averaged out in the structure that is given."]}, "run_times": {"this_property": ["r²SCAN single point with electric field gradients (32 atoms, 100 k-points, spin-polarised): 5.2 min on 16 vCPUs (Intel Xeon).", "r²SCAN single point (32 atoms, 100 k-points, spin-polarised): 4.3 min on 16 vCPUs (Intel Xeon).", "Together these used 2.5 vCPU-hours."]}}